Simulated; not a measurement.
{"formula": "MnO2", "space_group": "Pnma", "property": "lattice thermal conductivity", "of": {"temperature_K": 600}, "method": {"name": "the phonons' Boltzmann equation with three-phonon, four-phonon and isotope scattering but none by spins, and wave-like tunnelling between branches, on forces from r²SCAN+U", "program": "The DFT code, phono3py 4.13 and FourPhonon 1.3, with our own scripts for the force constants", "known_error": "In our test of r²SCAN near 300 K on 44 crystals that are bonded in three dimensions, it lay typically 13% above single crystals' measured values and 50% above polycrystals', and one in ten was off by a factor of 2. None of those was a metal or a magnet, or held hydrogen."}, "notes": ["The conductivity is a mean over directions, for the perfect lattice as it is at 0 K, whether or not that survives to this temperature.", "The force constants were fitted to the forces in 118 randomly displaced supercells, with Born charges found by perturbation theory with PBEsol+U, on the crystal as relaxed in that, with a U of 3.9 eV on Mn.", "The forces are those of the antiferromagnetic state that was calculated, at 0 K. Heat that the spins carry is left out, and so is their scattering of phonons. That scattering would lower the lattice's part, above all where the spins are disordered. In our test at 300 K, MnF₂, MnO and MnTe, and NiO and Fe₂O₃ with a U, came out at 0.7 to 1.4 times their measured conductivities, but Cr₂O₃ at 3.4 times.", "The strongest bonds set the cubic forces' share, which says little of a loosely held atom.", "The carriers' medians are weighted by the heat that each mode carries, and that of the free path needn't be the product of the other two. These medians follow whichever modes still carry the heat, so more scattering can raise them.", "The carriers' speed along a direction is only its part that way, and the figures that name no direction are of the mean.", "Branches are counted from the lowest at each wavevector.", "The phonons' mesh has 675 wavevectors, and a listed mode's share of the heat is that of all its equivalent wavevectors together. The modes nearest Γ also stand for the longer waves that the mesh misses, so their shares, and those of the lowest frequencies, depend on the mesh.", "Tunnelling between branches is in the conductivity, and is left out of the shares of the heat and of the medians.", "The grains' walls are taken to scatter every phonon. The values by axis within one grain have the bulk crystal's tunnelling.", "An element's sites are numbered in the order in which the structure lists them.", "The heat capacity and the diffusivity too are the vibrations' alone.", "Wavevectors q are in the reciprocal axes of the conventional cell.", "The remaining notes are on the crystal's structure and ground state.", "In our tests on oxides, the gap in r²SCAN with a U missed measured ones by 0.5 eV on average, and was about as often too wide as too narrow.", "r²SCAN+U can choose the wrong magnetic order, or give one to a crystal that really has none."], "values": {"conductivity_W_per_m_K": 26, "conductivity_by_axis_W_per_m_K": {"a": 18, "b": 46, "c": 16}, "isotopically_pure_conductivity_W_per_m_K": 26, "conductivity_in_100_nm_grains_W_per_m_K": 18, "conductivity_by_axis_within_one_100_nm_grain_W_per_m_K": {"a": 12, "b": 33, "c": 9.0}, "frequency_below_which_heat_is_carried_in_100_nm_grains_cm-1": {"50%": 162, "90%": 339}, "percent_of_heat_by_the_lowest_three_branches_in_100_nm_grains": 47, "lattice_thermal_diffusivity_mm2_per_s": 7.1, "isochoric_heat_capacity_MJ_per_m3_K": 3.74, "heat_carriers": {"median_free_path_nm": 34, "median_speed_km_per_s": 4.1, "median_lifetime_ps": 7.4, "percent_of_heat_capacity_that_carries_half_the_heat": 2.5}, "heat_carriers_along_the_best_direction": {"median_speed_km_per_s": 3.8, "median_lifetime_ps": 5.6, "percent_of_heat_capacity_that_carries_half_the_heat": 2.4}, "heat_carriers_along_the_worst_direction": {"median_speed_km_per_s": 2.8, "median_lifetime_ps": 12, "percent_of_heat_capacity_that_carries_half_the_heat": 0.55}, "frequency_below_which_heat_is_carried_cm-1": {"50%": 132, "90%": 305}, "percent_of_heat_by_frequency_cm-1": {"0 to 50": 13, "50 to 100": 22, "100 to 150": 22, "150 to 200": 16, "200 to 250": 11, "250 to 300": 6, "300 to 350": 5, "350 to 400": 2, "over 400": 4}, "percent_of_heat_by_branch": {"1": 24, "2": 19, "3": 14, "4": 14, "5": 9, "6": 4, "7 to 36": 17}, "modes_that_carry_the_most_heat": [{"branch": 4, "at": "q = (1/5, 1/15, 1/9)", "equivalent_wavevectors": 8, "frequency_cm-1": 106, "speed_km_per_s": 8.0, "lifetime_ps": 13, "percent_of_heat": 1.9}, {"branch": 4, "at": "q = (1/5, 1/15, 0)", "equivalent_wavevectors": 4, "frequency_cm-1": 96, "speed_km_per_s": 8.8, "lifetime_ps": 17, "percent_of_heat": 1.7}, {"branch": 3, "at": "q = (0, 0, 1/9)", "equivalent_wavevectors": 2, "frequency_cm-1": 44, "speed_km_per_s": 5.3, "lifetime_ps": 72, "percent_of_heat": 1.7}, {"branch": 2, "at": "q = (1/5, 0, 1/9)", "equivalent_wavevectors": 4, "frequency_cm-1": 50, "speed_km_per_s": 4.7, "lifetime_ps": 55, "percent_of_heat": 1.6}, {"branch": 1, "at": "q = (0, 1/15, 1/9)", "equivalent_wavevectors": 4, "frequency_cm-1": 46, "speed_km_per_s": 4.0, "lifetime_ps": 66, "percent_of_heat": 1.4}, {"branch": 1, "at": "q = (0, 1/15, 0)", "equivalent_wavevectors": 2, "frequency_cm-1": 31, "speed_km_per_s": 4.1, "lifetime_ps": 110, "percent_of_heat": 1.4}, {"branch": 1, "at": "q = (1/5, 1/15, 1/9)", "equivalent_wavevectors": 8, "frequency_cm-1": 48, "speed_km_per_s": 4.1, "lifetime_ps": 36, "percent_of_heat": 1.4}, {"branch": 2, "at": "q = (1/5, 0, 0)", "equivalent_wavevectors": 2, "frequency_cm-1": 40, "speed_km_per_s": 5.5, "lifetime_ps": 64, "percent_of_heat": 1.3}], "heat_capacity_weighted_anharmonic_linewidth_percent_of_frequency": 1.0, "cubic_forces_at_classical_thermal_displacements_percent_of_harmonic": 18, "four_phonon_percent_of_heat_carrying_phonons_scattering": 5, "tunnelling_percent_of_conductivity": 1}, "structure": {"cell": {"a": 9.24, "b": 2.863, "c": 4.52}, "sites": [["Mn", "4c", 0.1347, 0.25, 0.0285], ["O", "4c", 0.28, 0.25, 0.3211], ["O", "4c", 0.4655, 0.25, 0.7145]], "relaxed_in": "r²SCAN+U (U = 1.7 eV on Mn)", "starting_structure": "a measured one from the Crystallography Open Database"}, "ground_state": {"method": "r²SCAN+U", "program": "dft", "energy_above_hull_meV_per_atom": 0, "magnetic_order": "antiferromagnetic"}, "notes_on_the_results": {"notes": ["The conductivity would be 6% higher without four-phonon scattering, and 4% lower in the relaxation-time approximation.", "Our own correction for the longest sound waves, which phono3py's mesh samples poorly, gives 9% of the conductivity.", "By the fitted force constants, the lowest optical mode at Γ is 61 cm⁻¹, moving the atoms mostly along c, with 53% of its kinetic energy on O (45% on O1) and 47% on Mn; and the lowest mode of the waves that double the cell, at q = (1/2, 0, 0), is 57 cm⁻¹, moving the atoms mostly along c, with 57% of its kinetic energy on Mn and 43% on O (30% on O1 and 13% on O2).", "A separate calculation of its harmonic spectrum, by frozen waves, found no imaginary mode at its own wavevectors."]}, "run_times": {"this_property": ["Drawing of randomly displaced supercells: 2 s on 4 vCPUs (AMD EPYC).", "r²SCAN+U single point, 122 runs (spin-polarised): from 14 s (48 atoms, 12 k-points) to 2.1 min (60 atoms, 36 k-points) on 16 vCPUs (AMD EPYC), summing to 57 min.", "PBEsol+U single point, 2 runs (12 atoms, spin-polarised): 9 s (80 k-points) and 26 s (324 k-points) on 4 vCPUs (AMD EPYC).", "PBEsol+U relaxation (12 atoms, 80 k-points, spin-polarised, 8 steps): 19 s on 4 vCPUs (AMD EPYC).", "PBEsol+U single point with band energies (12 atoms, 324 k-points, bands at 158 k-points, spin-polarised): 15 s on 16 vCPUs (AMD EPYC).", "PBEsol+U single point with band energies (12 atoms, 324 k-points, bands at 6 k-points, spin-polarised): 18 s on 4 vCPUs (AMD EPYC).", "PBEsol+U DFPT permittivity and Born charges with their ground state (12 atoms, 150 k-points, 240-point k-mesh for the field's response in a reduced basis, 448-point k-mesh for the sum of the electric susceptibility, spin-polarised): 3.8 min on 16 vCPUs (AMD EPYC).", "phono3py and FourPhonon, phonon Boltzmann transport with three-phonon scattering and randomly sampled four-phonon processes, after a fit of force constants to given forces (12 atoms, 675 three-phonon q-points): 2.9 min on 16 vCPUs (AMD EPYC).", "Together these used 17 vCPU-hours."]}}